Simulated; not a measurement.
{"formula": "BaSrZn", "space_group": "P4/mmm", "property": "magnetic moments under pressure", "method": {"name": "r²SCAN, from cells of slightly less and more volume with the shape and atoms relaxed, at 0 K", "program": "dft", "known_error": "In our tests of r²SCAN on three strongly magnetic metals, the net moment's fall with pressure was within 12% of the measured one in two of them, but three times too small in YFe₂, and in 29 crystals whose d ln m/d ln V was 1 or more, another meta-GGA found no magnetic order in half, and typically differed by a factor of two in the rest."}, "caution": "The crystal's structure or ground state is in some doubt; see the notes after the results.", "values": {"log_moment_slope_with_log_volume": 1.5, "hydrostatic_bulk_modulus_GPa": null}, "structure": {"cell": {"a": 4.053, "c": 14.873}, "sites": [["Ba", "2g", 0, 0, 0.3698], ["Sr", "2h", 0.5, 0.5, 0.1246], ["Zn", "1a", 0, 0, 0], ["Zn", "1d", 0.5, 0.5, 0.5]], "relaxed_in": "r²SCAN", "starting_structure": "a calculated one from the Open Quantum Materials Database"}, "ground_state": {"method": "r²SCAN", "program": "dft", "energy_above_hull_meV_per_atom": 7, "magnetic_order": "antiferromagnetic"}, "notes_on_the_results": {"notes": ["With 2% less and more volume (steps of 0.02 in ln V), and the shape and atoms relaxed, in the same magnetic order, the pressure changes by +0.35 and −0.32 GPa, which is a bulk modulus of 16.8 GPa. Each 1% of volume changes a by 0.29% and c by 0.42%. Since layers, chains and molecules are too easily squeezed without dispersion forces, that modulus can't be trusted, and nor can a slope per GPa, so neither counts as a result.", "The integral of the spin density's size, which is 0.21 μB per atom, changes by −3.32% when squeezed and by +2.67% when stretched, so d ln m/d ln V is 1.50.", "The remaining notes are on the crystal's structure and ground state.", "Only some starts reach its moments, and DFT often gives such a metal moments that the real one lacks, so this one's may not be real."]}, "run_times": {"this_property": ["r²SCAN relaxation in a fixed cell, 5 runs (12 atoms, 196 k-points, spin-polarised): from 46 s (2 steps) to 83 s (3 steps) on 16 vCPUs (Intel Xeon), summing to 5.3 min."]}}